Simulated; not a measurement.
{"formula": "ZrS3", "space_group": "P2_1/m", "property": "relaxed structure and ground state", "method": {"name": "PBE", "program": "dft", "in_general": "The crystal is relaxed with density functional theory in a plane-wave PAW code, using PBE, a GGA functional, with spin. DFT starts from a learned potential's guess (PET-MAD or PET-OMat) where that lies near the starting structure, and from the starting structure too where the guess goes far. A few collinear magnetic orders are tried wherever a moment survives, and the relaxation keeps the starting symmetry unless such an order lowers it. All this is at 0 K, for perfectly ordered crystals, without zero-point energy, spin–orbit coupling, a Hubbard U or long-range dispersion forces."}, "values": {"volume_Å3_per_atom": 23.36, "density_g_per_cm3": 3.33, "formation_energy_eV_per_atom": -1.235, "band_gap_eV": 1.14, "least_direct_gap_eV": 1.17, "magnetic_order": "none"}, "structure": {"cell": {"a": 5.194, "b": 3.65, "c": 9.9, "beta": 95.23}, "sites": [["Zr", "2e", 0.2256, 0.25, 0.3596], ["S", "2e", 0.0023, 0.25, 0.8001], ["S", "2e", 0.6012, 0.25, 0.7996], ["S", "2e", 0.7414, 0.25, 0.4505]], "relaxed_in": "PBE", "starting_structure": "a calculated one from the Materials Project", "before_relaxation": {"space_group": "P2_1/m", "cell": {"a": 5.178, "b": 3.652, "c": 9.198, "beta": 97.42}, "sites": [["Zr", "2e", 0.2152, 0.25, 0.3482], ["S", "2e", 0.0234, 0.25, 0.8238], ["S", "2e", 0.6257, 0.25, 0.8241], ["S", "2e", 0.7379, 0.25, 0.4472]]}}, "notes_on_the_results": {"notes": ["Relaxed ZrS₃: space group P2_1/m, 8 atoms in the primitive cell, 23.36 Å³ per atom, 3.33 g/cm³", "Neighbours: Zr has 8 S at 2.61 to 2.75 Å. S1 has 1 S at 2.08 Å and 2 Zr at 2.63 Å. S2 has 1 S at 2.08 Å and 2 Zr at 2.62 Å. S3 has 4 Zr (2 at 2.61 and 2 at 2.75 Å). The shortest Zr–Zr distance is 3.65 Å.", "The strongest bonds, judged by their lengths, form layers, and the shortest contact between those is S–S at 4.36 Å.", "Formation energy: −1.235 eV per atom, from hcp Zr (space group P6_3/mmc) and orthorhombic S₈ (space group Fddd).", "Magnetism: no moments survive from a start with parallel spins.", "Band gap (PBE): 1.14 eV, indirect, from Γ to the zone-boundary point k = (0, 0, 0.5). The least direct gap is 1.17 eV, at the zone-boundary point k = (0, 0, 0.5). Here k is in the reciprocal axes of the conventional cell."]}, "run_times": {"this_calculation": ["PBE single point (8 atoms, 60 k-points, spin-polarised): 5 s on 4 vCPUs (AMD EPYC).", "PBE relaxation, 2 runs (8 atoms, 60 k-points): 5 s (2 steps) and 17 s (10 steps) on 4 vCPUs (AMD EPYC).", "PBE relaxation (8 atoms, 210 k-points, 2 steps): 3 s on 16 vCPUs (AMD EPYC).", "PBE single point with band energies, 3 runs (8 atoms, 60 k-points): from 4 s (bands at 10 k-points) to 7 s (bands at 21 k-points) on 4 vCPUs, summing to 18 s.", "Together these used 3.8 vCPU-minutes."]}}